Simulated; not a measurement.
{"formula": "GdPtSn", "space_group": "P-62m", "property": "magnetic moments under pressure", "method": {"name": "r²SCAN, from cells of slightly less and more volume with the shape and atoms relaxed, at 0 K", "program": "dft", "known_error": "In our tests of r²SCAN on three strongly magnetic metals, the net moment's fall with pressure was within 12% of the measured one in two of them, but three times too small in YFe₂, and in 29 crystals whose d ln m/d ln V was 1 or more, another meta-GGA found no magnetic order in half, and typically differed by a factor of two in the rest."}, "notes": ["The values leave out spin–orbit coupling.", "The remaining notes are on the crystal's structure and ground state.", "r²SCAN can choose the wrong magnetic order in a metal."], "caution": "The crystal's structure or ground state is in some doubt; see the notes after the results.", "values": {"log_moment_slope_with_log_volume": 0.04, "hydrostatic_bulk_modulus_GPa": 115}, "structure": {"cell": {"a": 7.51, "c": 4.057}, "sites": [["Gd", "3f", 0.4072, 0, 0], ["Pt", "1a", 0, 0, 0], ["Pt", "2d", "1/3", "2/3", 0.5], ["Sn", "3g", 0.7431, 0, 0.5]], "relaxed_in": "r²SCAN", "starting_structure": "a calculated one from the Materials Project"}, "ground_state": {"method": "r²SCAN", "program": "dft", "energy_above_hull_meV_per_atom": 0, "magnetic_order": "ferromagnetic", "kind_of_order_is_decided_in_this_method": false}, "notes_on_the_results": {"notes": ["With 2% less and more volume (steps of 0.02 in ln V), and the shape and atoms relaxed, in the same magnetic order, the pressure changes by +2.42 and −2.20 GPa, which is a bulk modulus of 115 GPa. Each 1% of volume changes a by 0.32% and c by 0.37%.", "The integral of the spin density's size, which is 2.45 μB per atom, changes by −0.08% when squeezed and by +0.08% when stretched, so d ln m/d ln V is 0.04. The net moment changes by −0.004 and +0.004 μB per formula unit.", "The remaining notes are on the crystal's structure and ground state.", "The magnetic order is undecided, since the lowest states are too close to rank with confidence."]}, "run_times": {"this_property": ["r²SCAN relaxation in a fixed cell, 5 runs (9 atoms, 588 k-points, spin-polarised): from 26 s (1 step) to 44 s (3 steps) on 16 vCPUs (AMD EPYC), summing to 3.0 min."]}}